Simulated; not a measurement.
{"formula": "BiSc2RuO8", "space_group": "Cmmm", "property": "phonon spectrum", "method": {"name": "harmonic phonons by finite displacements in r²SCAN", "program": "The DFT code for the forces and phonopy 4.13 for the interpolation, with our own scripts for the force constants and sums", "known_error": "In our tests of r²SCAN on magnetic insulators, mostly with a U, the highest optical frequency at Γ, without any longitudinal shift, was typically 1% from the measured one and at worst 35% (17 crystals), and the entropy, which lacks the spins' part, up to 22% too low (4)."}, "notes": ["The force constants are from frozen waves at 6 distinct wavevectors, on a superlattice that is at least 9 Å across.", "The LO–TO splitting is from Born charges and ε∞ found by perturbation theory with PBEsol+U, on the crystal as relaxed in PBEsol+U, with a U of 3.5 eV on Ru, so the longitudinal modes and the highest frequency are less sure than the rest.", "On a superlattice under 10 Å across the displacements may be off by 5% or more, since it has few of the long waves on which they rest.", "The sums over the modes are given whether or not the crystal survives to each temperature, and leave out anharmonicity, thermal expansion and the spins' part.", "An instability between the calculated wavevectors could be missed, as could a weak one to a uniform strain.", "The Debye temperature is that of a Debye spectrum with the same mean frequency, and can lie far from the usual one, which rests on the sound waves.", "The dispersion's lines are in the reciprocal axes of the conventional cell, and run from Γ up to the wave that doubles the primitive cell. A point with * is interpolated, which is least sure for the lowest branches, and can make a real mode imaginary. At ζ = 0 the longitudinal modes have their shift for that direction. On a superlattice under 10 Å across, a low mode with * can be off by half or more, as one was in our test of HfVGe.", "Wavevectors q are in the reciprocal axes of the conventional cell.", "The vibrations are calculated without spin–orbit coupling, which can shift them with such heavy atoms.", "The remaining notes are on the crystal's structure and ground state.", "The magnetic orders were compared without spin–orbit coupling, which is strong on Ru, and can change which is lowest.", "r²SCAN can choose the wrong magnetic order, or give one to a crystal that really has none."], "caution": "The crystal's structure or ground state is in some doubt; see the notes after the results.", "values": {"has_imaginary_modes": false, "highest_frequency_cm-1": 751, "optical_frequencies_at_gamma_cm-1": [113, 115, 149, 166, 171, 217, 224, 244, 248, 259, 271, 273, 305, 322, 341, 365, 392, 392, 398, 416, 428, 436, 445, 451, 477, 495, 552, 555, 579, 580, 628, 654, 751], "frequencies_at_zone_boundary_cm-1": {"q = (0, 0, 1/2)": [49, 86, 109, 111, 165, 172, 172, 189, 194, 211, 231, 239, 241, 269, 288, 312, 312, 339, 361, 381, 383, 414, 434, 440, 449, 460, 468, 486, 523, 530, 569, 570, 583, 616, 698, 729], "q = (1, 0, 1/2)": [49, 91, 123, 130, 167, 182, 185, 190, 194, 221, 222, 224, 241, 256, 282, 298, 329, 345, 346, 368, 403, 410, 419, 428, 442, 455, 466, 482, 529, 531, 531, 580, 621, 687, 694, 700], "q = (1, 0, 0)": [53, 58, 79, 124, 126, 156, 182, 187, 205, 205, 223, 230, 245, 264, 272, 280, 347, 363, 364, 403, 404, 411, 421, 422, 428, 453, 463, 496, 496, 510, 557, 598, 614, 664, 701, 735], "q = (1/2, 1/2, 0)": [84, 99, 131, 149, 151, 153, 166, 185, 195, 199, 237, 256, 257, 283, 288, 288, 295, 367, 379, 380, 393, 415, 415, 426, 426, 445, 459, 472, 536, 578, 580, 602, 613, 616, 721, 748], "q = (1/2, 1/2, 1/2)": [93, 124, 136, 144, 169, 172, 175, 184, 207, 229, 233, 253, 253, 268, 281, 295, 304, 310, 347, 368, 383, 412, 414, 440, 441, 459, 466, 486, 507, 569, 569, 570, 610, 677, 687, 716]}, "dispersion_cm-1": {"(ζ, 0, 0)": {"ζ = 0": [0, 0, 0, 113, 115, 149, 171, 179, 217, 224, 248, 259, 271, 273, 305, 316, 322, 341, 371, 392, 392, 398, 416, 428, 436, 445, 451, 477, 552, 555, 579, 580, 628, 654, 687, 751], "ζ = 1/2*": [65, 77, 117, 134, 146, 160, 169, 171, 195, 233, 237, 259, 269, 277, 278, 291, 333, 365, 378, 382, 402, 408, 410, 427, 433, 442, 450, 489, 532, 541, 574, 593, 599, 667, 722, 743], "ζ = 1": [53, 58, 79, 124, 126, 156, 182, 187, 205, 205, 223, 230, 245, 264, 272, 280, 347, 363, 364, 403, 404, 411, 421, 422, 428, 453, 463, 496, 496, 510, 557, 598, 614, 664, 701, 735]}, "(0, ζ, 0)": {"ζ = 0": [0, 0, 0, 113, 123, 149, 166, 171, 224, 228, 244, 248, 259, 273, 305, 319, 341, 355, 365, 392, 392, 398, 416, 432, 436, 445, 451, 477, 495, 552, 555, 579, 628, 654, 707, 751], "ζ = 1/2*": [37, 67, 101, 146, 150, 152, 172, 177, 184, 202, 226, 250, 253, 261, 284, 291, 341, 355, 357, 392, 401, 411, 418, 420, 439, 454, 463, 470, 495, 554, 580, 597, 612, 631, 706, 746], "ζ = 1": [53, 58, 79, 124, 126, 156, 182, 187, 205, 205, 223, 230, 245, 264, 272, 280, 347, 363, 364, 403, 404, 411, 421, 422, 428, 453, 463, 496, 496, 510, 557, 598, 614, 664, 701, 735]}, "(0, 0, ζ)": {"ζ = 0": [0, 0, 0, 113, 115, 154, 166, 171, 217, 224, 244, 248, 259, 271, 297, 305, 322, 341, 365, 392, 398, 416, 428, 436, 445, 451, 477, 495, 509, 552, 574, 579, 580, 628, 655, 751], "ζ = 1/4*": [33, 52, 100, 112, 131, 139, 184, 187, 200, 219, 234, 235, 270, 272, 277, 316, 324, 332, 363, 388, 388, 415, 438, 438, 439, 457, 470, 497, 506, 545, 570, 574, 582, 621, 676, 743], "ζ = 1/2": [49, 86, 109, 111, 165, 172, 172, 189, 194, 211, 231, 239, 241, 269, 288, 312, 312, 339, 361, 381, 383, 414, 434, 440, 449, 460, 468, 486, 523, 530, 569, 570, 583, 616, 698, 729]}}, "density_of_states": {"bin_width_cm-1": 40, "percent_of_modes": [0, 3, 5, 7, 10, 8, 8, 6, 5, 6, 10, 8, 4, 4, 5, 3, 2, 3, 2]}, "mean_frequency_cm-1": 358, "mean_frequency_by_element_cm-1": {"Bi": 143, "Sc": 263, "Ru": 274, "O": 419}, "debye_temperature_of_the_mean_frequency_K": 686, "widest_gap_cm-1": 0, "zero_point_energy_meV_per_atom": 66.5, "vibrational_free_energy_meV_per_atom": {"50 K": 66, "100 K": 65, "200 K": 57, "298 K": 42, "600 K": -41, "1000 K": -207}, "vibrational_entropy_J_per_K_mol_atoms": {"50 K": 0.9, "100 K": 4.0, "200 K": 11.6, "298 K": 18.4, "600 K": 33.4, "1000 K": 45.6}, "isochoric_heat_capacity_J_per_K_mol_atoms": {"50 K": 2.2, "100 K": 7.1, "200 K": 15.0, "298 K": 19.1, "600 K": 23.2, "1000 K": 24.3}, "isochoric_specific_heat_at_298_K_J_per_g_K": 0.435, "mean_on_site_force_constant_N_per_m": {"Bi": 371, "Sc": 214, "Ru": 586, "O": 191}, "rms_displacement_along_one_axis_at_298_K_Å": {"Bi": 0.062, "Sc": 0.069, "Ru": 0.053, "O": 0.081}, "rms_displacement_along_one_axis_at_0_K_Å": {"Bi": 0.028, "Sc": 0.041, "Ru": 0.029, "O": 0.056}, "rms_displacement_by_axis_at_298_K_Å": {"Bi": {"a": 0.058, "b": 0.075, "c": 0.053}, "Sc": {"a": 0.074, "b": 0.069, "c": 0.061}, "Ru": {"a": 0.057, "b": 0.054, "c": 0.048}, "O": {"a": 0.082, "b": 0.089, "c": 0.072}}}, "structure": {"cell": {"a": 6.676, "b": 6.806, "c": 6.426}, "sites": [["Bi", "2a", 0, 0, 0], ["Sc", "4l", 0, 0.5, 0.2516], ["Ru", "2d", 0, 0, 0.5], ["O", "4g", 0.3123, 0, 0], ["O", "4h", 0.2811, 0, 0.5], ["O", "8n", 0, 0.1908, 0.2702]], "relaxed_in": "r²SCAN", "starting_structure": "a calculated one from the Alexandria database"}, "ground_state": {"method": "r²SCAN", "program": "dft", "energy_above_hull_meV_per_atom": 37, "magnetic_order": "antiferromagnetic"}, "notes_on_the_results": {"notes": ["The optical frequencies at Γ are without the shift of the longitudinal modes, which takes none above the highest.", "The zone's boundary is listed only where a wave doubles the cell. The softest mode there has 84% of its kinetic energy on Bi, and moves the atoms mostly along b. Bi moves furthest.", "The spectrum has no gap wider than 6 cm⁻¹.", "The forces are those of its calculated antiferromagnetic order at 0 K.", "The remaining notes are on the crystal's structure and ground state.", "Without a U, the gap in r²SCAN of a compound with moments on an open d shell can be several times too narrow."]}, "run_times": {"this_property": ["r²SCAN single point, 55 runs (spin-polarised): from 34 s (24 atoms, 6×6×6 k-mesh) to 4.8 min (48 atoms, 108 k-points) on 16 vCPUs, summing to 2.6 h.", "PBEsol+U single point, 4 runs (24 atoms, spin-polarised): from 9 s (16 k-points, light settings) to 20 s (32 k-points) on 4 vCPUs (AMD EPYC), summing to 53 s.", "PBEsol+U single point (24 atoms, 128 k-points, spin-polarised): 12 s on 16 vCPUs (AMD EPYC).", "PBEsol+U search for the lowest filling of the orbitals, 2 runs (24 atoms, 16 k-points, spin-polarised, light settings): 13 s to 3.0 min each on 4 vCPUs (AMD EPYC).", "PBEsol+U relaxation (24 atoms, 72 k-points, spin-polarised, 7 steps): 19 s on 16 vCPUs (AMD EPYC).", "PBEsol+U single point with band energies, 2 runs (24 atoms, 128 k-points, spin-polarised): 17 s (bands at 27 k-points) and 37 s (bands at 95 k-points) on 16 vCPUs (AMD EPYC).", "PBEsol+U DFPT permittivity and Born charges with their ground state (24 atoms, 128 k-points, further k-points of its own for the field's response, spin-polarised): 84 s on 16 vCPUs (AMD EPYC).", "phonopy, phonon spectrum and thermal properties from given force constants (12 atoms): 2 s on 4 vCPUs (AMD EPYC).", "phonopy, phonon density of states from given force constants (12 atoms): 2 s on 4 vCPUs (AMD EPYC).", "phonopy, phonon dispersion from given force constants (12 atoms): 1 s on 4 vCPUs (AMD EPYC).", "Together these used 43 vCPU-hours."]}}